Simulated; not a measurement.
{"formula": "Cs2SrBr3Cl", "space_group": "Immm", "property": "electric field gradients and quadrupole couplings", "method": {"name": "r²SCAN+rVV10", "program": "dft", "known_error": "In our tests on 74 crystals, 83 quadrupole couplings of various elements lay typically 10% from the measured ones, and within 25% four times in five, though small ones can be far off."}, "notes": ["The gradients are for atoms at rest. Vzz is the tensor's principal value of largest size. A coupling is the size of eQVzz/h, for the isotope's tabulated quadrupole moment Q (Stone, IAEA, INDC(NDS)-0833, 2021). A site's number counts its element's sites in the structure's order.", "The remaining notes are on the crystal's structure and ground state.", "The gap of a halide in r²SCAN+rVV10 is typically 25 to 35% too narrow, by our tests."], "caution": "Some of these results are doubtful; see the notes after them.", "values": {"sites": {"Cs": {"Vzz_1e21_V_per_m2": -2.8, "asymmetry": 0.16, "isotope": "133Cs", "quadrupole_coupling_size_MHz": 0.232, "highest_NQR_line_MHz": 0.05}, "Sr": {"Vzz_1e21_V_per_m2": -1.75, "asymmetry": 0.45, "isotope": "87Sr", "quadrupole_coupling_size_MHz": 12.9, "highest_NQR_line_MHz": 2.11}, "Br1": {"Vzz_1e21_V_per_m2": 2.62, "asymmetry": 0.79, "isotope": "79Br", "quadrupole_coupling_size_MHz": 19.6, "highest_NQR_line_MHz": 10.7}, "Br2": {"Vzz_1e21_V_per_m2": 1.24, "asymmetry": 0.8, "isotope": "79Br", "quadrupole_coupling_size_MHz": 9.28, "highest_NQR_line_MHz": 5.12}, "Cl": {"Vzz_1e21_V_per_m2": -1.35, "asymmetry": 0.68, "Vzz_axis": "along c", "isotope": "35Cl", "quadrupole_coupling_size_MHz": 2.66, "highest_NQR_line_MHz": 1.43}}}, "structure": {"cell": {"a": 5.584, "b": 5.844, "c": 18.123}, "sites": [["Cs", "4i", 0, 0, 0.3601], ["Sr", "2a", 0, 0, 0], ["Br", "2d", 0.5, 0, 0.5], ["Br", "4i", 0, 0, 0.1658], ["Cl", "2b", 0, 0.5, 0.5]], "relaxed_in": "r²SCAN+rVV10", "starting_structure": "a calculated one from the Alexandria database"}, "ground_state": {"method": "r²SCAN+rVV10", "program": "dft", "energy_above_hull_meV_per_atom": 45, "magnetic_order": "none"}, "notes_on_the_results": {"notes": ["By Löwdin's projections, Cl's p orbital along the axis of Vzz holds 1.85 electrons, and the two across it 1.82 each on average. These counts move charge from anions to cations, so they compare only between sites with like neighbours, and to about 0.03 electron. In our tests an imbalance of under 0.2 electron followed the gradient poorly.", "Where the asymmetry is near 1, Vzz's sign and axis say little."]}, "run_times": {"this_property": ["r²SCAN+rVV10 single point with electric field gradients (7 atoms, 147 k-points): 20 s on 4 vCPUs (Intel Xeon).", "r²SCAN+rVV10 single point (7 atoms, 147 k-points): 35 s on 4 vCPUs (Intel Xeon).", "Together these used 3.7 vCPU-minutes."]}}